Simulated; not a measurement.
{"formula": "KSc(SeO3)2", "space_group": "Pnma", "property": "relaxed structure and formation energy", "method": {"name": "r²SCAN", "program": "dft", "known_error": "On oxides and halides in our tests, it missed measured formation enthalpies by 0.07 eV per atom and volumes by 1% on average. Its competing phases and elements may have used any of our builds. Put on one zero, their energies agreed within 0.13 meV per atom in nine of ten, but about one magnetic run in fifty ended in another state."}, "notes": ["A learned potential took the relaxation's first steps, and DFT finished it. No distortion of lower symmetry was looked for, except any that an order of spins or orbitals brings, so the crystal may be unstable against one.", "The hull is built from a list of measured and predicted phases of these elements, in the same method. Most of those were relaxed by a learned potential and then loosely by DFT, which in a few left the potential's cell as it was.", "In our tests the cohesive energies of 22 transition metals missed by 0.4 eV per atom on average, and a compound carries its elements' errors in proportion.", "A label such as Se1 counts that element's sites, in the structure's order.", "The formation energy is relative to bcc K, hcp Sc (ferromagnetic in r²SCAN, unlike the real metal; the moments lower that metal by about 40 meV per Sc atom), trigonal Se and O₂ molecules.", "The gap in r²SCAN is typically 20 to 30% too narrow, by our tests."], "structure": {"cell": {"a": 13.2, "b": 5.569, "c": 8.31}, "sites": [["K", "4c", 0.1261, 0.25, 0.0077], ["Sc", "4c", 0.3989, 0.25, 0.1993], ["Se", "4c", 0.2043, 0.25, 0.4917], ["Se", "4c", 0.4357, 0.25, 0.7886], ["O", "4c", 0.3278, 0.25, 0.4301], ["O", "4c", 0.4739, 0.25, 0.9821], ["O", "8d", -0.0016, 0.5142, 0.2104], ["O", "8d", 0.2062, 0.0122, 0.6201]], "relaxed_in": "r²SCAN", "before_relaxation": {"source": "a calculated one from the Materials Cloud three-dimensional crystals database, as copied in the data set Massive Atomic Diversity", "space_group": "Pnma", "cell": {"a": 12.98, "b": 5.568, "c": 8.336}, "sites": [["K", "4c", 0.1252, 0.25, 0.005], ["Sc", "4c", 0.3996, 0.25, 0.2002], ["Se", "4c", 0.2026, 0.25, 0.4933], ["Se", "4c", 0.4328, 0.25, 0.7908], ["O", "4c", 0.3285, 0.25, 0.429], ["O", "4c", 0.4754, 0.25, 0.9836], ["O", "8d", 0.0009, 0.5125, 0.2101], ["O", "8d", 0.2068, 0.0107, 0.6221]]}}, "values": {"formation_energy_eV_per_atom": -1.905, "energy_above_hull_meV_per_atom": 0, "cohesive_energy_eV_per_atom": 4.6, "band_gap_eV": 4.3, "gap_is_direct": false, "least_direct_gap_eV": 4.34, "density_g_per_cm3": 3.67, "volume_Å3_per_atom": 15.27, "magnetic_order": "none", "dimensions_of_bonding": 3, "is_polar": false, "nearest_neighbours_Å": {"Se–O": 1.69, "Sc–O": 2.06, "K–O": 2.78}, "neighbours": {"K": "8 O at 2.78 to 2.92 Å", "Sc": "6 O at 2.06 to 2.14 Å [ScO₆ octahedron]", "Se1 and Se2": "3 O at 1.69 to 1.71 Å [SeO₃ trigonal pyramid]", "O1 and O3": "1 Se at 1.70 to 1.71 Å, 1 Sc at 2.11 to 2.14 Å (Se–O–Sc 134 to 136°) and 2 K at 2.78 to 2.92 Å", "O2": "1 Se at 1.69 Å and 1 Sc at 2.06 Å (Se–O–Sc 134°)", "O4": "1 Se at 1.70 Å, 1 Sc at 2.12 Å (Se–O–Sc 136°) and 1 K at 2.81 Å"}, "shortest_distances_of_other_pairs_Å": {"K–Sc": 3.8}, "lowest_mixture_of_other_formulas": [{"formula": "K2Se2O5", "space_group": "Pbca", "share_of_atoms": 0.45, "formation_energy_eV_per_atom": -1.367, "structure_is_from": "the Materials Project"}, {"formula": "Sc2(SeO3)3", "space_group": "P6_3/m", "share_of_atoms": 0.35, "formation_energy_eV_per_atom": -1.937, "structure_is_from": "the Materials Project"}, {"formula": "Sc2O2(SeO3)", "space_group": "P2_1/c", "share_of_atoms": 0.2, "formation_energy_eV_per_atom": -2.751, "structure_is_from": "OQMD"}], "energy_above_that_mixture_meV_per_atom": -61}, "measured": ["Measured: optical gap 5.4 eV (298 K, UV-vis diffuse reflectance)."], "notes_on_the_results": {"notes": ["Through its 6 O, Sc shares corners with 6 Se. Through its 3 O, each Se shares corners with 3 Sc. That count leaves out K.", "Another structure of this formula, one built by analogy with a form of RbScSe₂O₆, in space group P6_3mc, lies 17 meV per atom above the crystal.", "No moments survive from a start with parallel spins.", "The band gap is indirect, from Γ to a point near k = (0, 0, 0.42). The least direct gap lies at Γ. Here k is in the reciprocal axes of the conventional cell."]}, "run_times": {"relaxation_and_ground_state": ["The learned potential PET-MAD, first guess at the structure, which DFT may not use (40 atoms): 17 s on 4 vCPUs (AMD EPYC).", "r²SCAN single point, 2 runs (40 atoms): 17 s (16 k-points, spin-polarised) and 17 s (60 k-points) on 16 vCPUs (AMD EPYC).", "r²SCAN relaxation (40 atoms, 16 k-points, 5 steps): 11 s on 16 vCPUs (AMD EPYC).", "r²SCAN single point with band energies, 3 runs (40 atoms, 16 k-points): from 9 s (bands at 8 k-points) to 25 s (bands at 43 k-points) on 16 vCPUs (AMD EPYC), summing to 48 s.", "Together these used 26 vCPU-minutes."]}}